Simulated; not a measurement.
{"formula": "YbTcRhSi2", "space_group": "I-4m2", "property": "electric field gradients and quadrupole couplings", "method": {"name": "r²SCAN", "program": "dft", "known_error": "In our tests on 74 crystals, none a known magnet or with a U, 83 quadrupole couplings lay typically 10% from the measured ones, but small ones can be far off, and in four salts with nearly degenerate d orbitals Fe's Mössbauer splittings were mostly 1.6 to 3 times too large."}, "notes": ["The gradients are for atoms at rest. Vzz is the tensor's principal value of largest size. A coupling is the size of eQVzz/h, for the isotope's tabulated quadrupole moment Q (Stone, IAEA, INDC(NDS)-0833, 2021).", "Spin–orbit coupling is left out, which can move the gradients at and beside Yb. In our tests it moved some heavy elements' by next to nothing, and Bi's in Bi₂Se₃ by over half.", "The gradients are those of the magnetic state, whose order, uneven filling of the orbitals or slight distortion can give a site a gradient or an asymmetry that the structure's symmetry forbids. Where it makes a site's atoms differ, the largest is given. An NQR line leaves out the hyperfine field of that order, which would split it.", "The remaining notes are on the crystal's structure and ground state.", "r²SCAN binds trivalent Yb too weakly, by about 0.6 eV for each Yb atom beyond its usual error, and divalent YbCl₂ by 0.4, in our tests against measurement. It also puts Yb's filled 4f levels too high, which narrows the gap of a compound of divalent Yb or closes it."], "caution": "Some of these results are doubtful; see the notes after them.", "structure": {"cell": {"a": 4.183, "c": 9.592}, "sites": [["Yb", "2a", 0, 0, 0], ["Tc", "2c", 0, 0.5, 0.25], ["Rh", "2d", 0, 0.5, 0.75], ["Si", "4e", 0, 0, 0.3682]], "relaxed_in": "r²SCAN", "starting_structure": "a calculated one from the Open Quantum Materials Database"}, "values": {"sites": {"Yb": {"Vzz_1e21_V_per_m2": null}, "Tc": {"Vzz_1e21_V_per_m2": 8.35, "asymmetry": 0.01, "Vzz_axis": "along c", "isotope": "99Tc", "quadrupole_coupling_size_MHz": 26.0, "highest_NQR_line_MHz": 4.34}, "Rh": {"Vzz_1e21_V_per_m2": 8.6, "asymmetry": 0.0}, "Si": {"Vzz_1e21_V_per_m2": -2.86, "asymmetry": 0.68}}}, "ground_state": {"method": "r²SCAN", "program": "dft", "energy_above_hull_meV_per_atom": 0, "magnetic_order": "antiferromagnetic", "kind_of_order_is_decided_in_this_method": false}, "notes_on_the_results": {"notes": ["In 10²¹ V/m², Vzz comes out as −14.3 (asymmetry 0.24) at Yb. That isn't given as a value, since the f shell may be partly filled, and this calculation can't be relied on for which of its orbitals are filled.", "At Rh and Si, a coarser mesh of k-points may change the gradient by up to a quarter, or by 0.04 × 10²¹ V/m² where it is small.", "The remaining notes are on the crystal's structure and ground state.", "The magnetic order is undecided, since the lowest states are too close to rank with confidence. DFT often gives a metal weak moments that the real one lacks, so this one's may not be real.", "Spin–orbit coupling takes the ground state's density of states at the Fermi level from 1.02 to 1.84 per eV per atom. So large a change may come from a sharp peak, and is then unreliable.", "Spin–orbit coupling takes the ground state's largest spin moment from 0.30 to 0.20 μB."]}, "run_times": {"this_property": ["r²SCAN single point with electric field gradients, with its SCF unconverged, 2 runs (10 atoms, spin-polarised): 12 min (1,152 k-points) and 34 min (2,700 k-points) on 16 vCPUs (Intel Xeon).", "r²SCAN single point with electric field gradients (10 atoms, 2,700 k-points, spin-polarised): 18 min on 16 vCPUs (Intel Xeon).", "r²SCAN single point with electric field gradients (10 atoms, 1,152 k-points, spin-polarised): 14 min on 32 vCPUs (Intel Xeon).", "r²SCAN single point (10 atoms, 576 k-points, spin-polarised): 22 min on 16 vCPUs (Intel Xeon).", "Together these used 30 vCPU-hours."]}}